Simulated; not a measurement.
{"formula": "Ti3Nb2Rh2", "space_group": "I4/mmm", "property": "Bader charges", "method": {"name": "r²SCAN, with Bader's analysis of the density", "program": "our DFT code", "known_error": "In our tests on over 100 crystals, our DFT code's and VASP's mean charges of an element differed by 0.01 e in the median, and by about 0.3 e at most, in perchlorates, where our DFT code's match a calculation with all the electrons."}, "notes": ["Sites are numbered by element in the order of the structure's list, and are given only where an element's atoms differ by 0.05 e or more.", "A Bader charge is not an oxidation state: in a salt it's usually smaller, and in an alloy it also counts how the atoms share the space.", "Our own script averages the atoms' charges, and gives any maximum of the density on a bond between two like atoms of a non-metal or metalloid to those atoms.", "Electrons between the atoms, as in an electride, count as an atom's unless the density has a maximum there."], "structure": {"cell": {"a": 3.155, "c": 22.313}, "sites": [["Ti", "2a", 0, 0, 0], ["Ti", "4e", 0, 0, 0.1379], ["Nb", "4e", 0, 0, 0.2871], ["Rh", "4e", 0, 0, 0.4338]], "relaxed_in": "r²SCAN", "starting_structure": "a calculated one from the Alexandria database"}, "values": {"mean_charges_e": {"Ti": 1.23, "Nb": -0.32, "Rh": -1.52}, "charges_of_unlike_sites_e": {"Ti1": 1.48, "Ti2": 1.1}, "mean_basin_volumes_Å3": {"Ti": 10.6, "Nb": 18.6, "Rh": 21.0}}, "ground_state": {"method": "r²SCAN", "program": "our DFT code", "energy_above_hull_meV_per_atom": 29, "magnetic_order": "none"}, "run_times": {"this_property": ["Our DFT code, r²SCAN single point with Bader charges (7 atoms, 1,024 k-points): 27 s on 4 vCPUs (AMD EPYC)."]}}